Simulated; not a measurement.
{"material": "ZrSSe (S–Zr–Se from the bottom) on SnS₂, parallel", "series": ["One layer on SnS₂, parallel, on a common lattice: the upper layer changes", "ZrSSe (S–Zr–Se from the bottom) on one layer, parallel, on a common lattice: the lower layer changes"], "method": "Plane-wave PAW DFT in VASP, with static nuclei and a dipole correction, for a free-standing stack. It's relaxed in r²SCAN+rVV10 at 380 eV and 12×12 k-points, and again in each of rev-vdW-DF2, optB86b-vdW and LDA, on that method's own lattice. The layers are strained to one lattice, at which their tensions cancel, so there is no moiré. HSE06-D3(BJ) gives single points on the r²SCAN+rVV10 structures, at 350 eV and 9×9 k-points. Levels are generalised Kohn–Sham ones, on the mesh and the lines of symmetry, or for HSE06 on its mesh and at the main method's edges and valleys. Spin–orbit coupling is left out unless it's named, and starts with spin were tried in r²SCAN+rVV10. Each layer's type of structure is assumed, and it may never have been made in that form. The whole upper layer is shifted along the cell's long diagonal, and at each shift only its mean place in the plane is held. Each stacking keeps its symmetry, which in the hollows is threefold. Barriers and stresses are read from a Fourier series through those energies and slopes. Real bilayers switch by moving their walls, so the barrier gives no coercive field. The FFT grids are set by hand, so that compared runs share them, and VASP warns wherever one is under its accurate size.", "definitions": "In the eclipsed stacking the facing anions lie over each other, and the hollow ones are a third and two thirds of the cell's long diagonal from it. A stacking's letters are its planes' sites from the bottom, with capitals for the anions and a space between layers. Two layers are parallel if the sites run the same way from the first plane of each to its second. The binding energy is against the layers alone on the same lattice, per area of one interface, and a spacing is between the facing planes of atoms. The potential's step is the electrostatic potential in the vacuum above less that below, and so is positive where the dipole points up. An electron's vacuum level is that much higher below than above. The polarisation is the dipole per area, which is ε₀ times the step. The moved electrons are those that cross the middle of a gap as the layers are put together.", "known_errors": ["Against measurements, r²SCAN+rVV10's mean absolute error, as a share of their mean, is 16% for the steps of BN's and four dichalcogenides' parallel stacks of 2 to 6 layers (chiefly Wang et al., arXiv:2108.07659, and Cao et al., arXiv:2407.20303; 14 values, mostly too low; 18% in changes between like cases, with 13 of 16 the right way; mark met); 2.8% for a BN bilayer's steps up to 1.7 GPa (arXiv:2609.30491; 5 values, mostly too high; 13% in changes between like cases, with 10 of 10 the right way; mark met); 6% for the splittings at K between the layers of WSe₂ (2 values; 36% in changes between like cases, with 1 of 1 the right way; mark met); 7% for bilayers' shear modes (10 values, mostly too low; 29% in changes between like cases, with 4 of 4 the right way; mark met); 6% for their breathing modes (7 values, mostly too low; 48% in changes between like cases, with 5 of 5 the right way; mark met); 51% for a shear wall's width in WS₂ (Weston et al., arXiv:1911.12664, who don't define it; 1 value, too high; mark missed); 0.3% for hexagonal layers' lattice constants, against their bulk crystals' (11 values, mostly too high; 2.2% in changes between like cases, with 53 of 53 the right way; mark met); 1.6% for the distances between layers' middles, against their bulk crystals' (13 values, mostly too high; 3.4% in changes between like cases, with 67 of 67 the right way; mark met). The marks are our own, and were set beforehand.", "Barriers and binding energies weren't checked against measurements. In an early sample of these bilayers, the bridge's energy differs from the RPA's by 6% (40 cases, and 30% at worst) in r²SCAN+rVV10, and by 77% (40 cases, mostly above, and 124% at worst) in HSE06-D3(BJ). Neither the RPA nor HSE06-D3(BJ) has its own spacings, on which that energy depends steeply.", "The LDA has no long-range dispersion. Its binding energies in an early sample of bilayers differ from r²SCAN+rVV10's by 34% (144 cases, mostly below, and 50% at worst).", "In an early sample, Quantum ESPRESSO differs from VASP by 7% (47 cases, mostly below, and at worst −9.9 against +1.9 mV) in the step, and 11% (56 cases, mostly below, and 18% at worst) in the bridge's energy. Each such percentage is the sum of the differences' sizes over the sum of the values'. A later case can differ by more than the sample's worst.", "A Janus layer's own step differs between the codes through Quantum ESPRESSO's potentials, which were made for PBE. In one MoSSe layer its step is 11% under VASP's with PseudoDojo's and 5% over with SG15's, while harder potentials move VASP's by under 2%.", "Band edges and gaps weren't checked against measurements. These methods' gaps, HSE06's included, are usually under a free layer's quasiparticle gap."], "layers_from_the_bottom": [{"layer": "SnS₂", "structure": "octahedral (T)", "r²SCAN+rVV10": {"own_lattice_constant_A": 3.655, "strain_percent": 1.02, "size_of_its_own_step_V": 0.0}}, {"layer": "ZrSSe (S–Zr–Se from the bottom)", "structure": "octahedral (T)", "r²SCAN+rVV10": {"own_lattice_constant_A": 3.733, "strain_percent": -1.09, "size_of_its_own_step_V": 0.051}}], "symmetry": "The two hollow stackings aren't related by symmetry, so they can differ in energy, and their dipoles needn't be opposite.", "lattice_constant_A": {"r²SCAN+rVV10": 3.692, "rev-vdW-DF2": 3.694, "optB86b-vdW": 3.688, "LDA": 3.638}, "binding_energy_in_the_lower_hollow_meV_per_A2": {"r²SCAN+rVV10": 16.4, "LDA": 12.05}, "stackings": {"first hollow": {"sites": "AbC AbC", "spacing_A": {"r²SCAN+rVV10": 3.011, "rev-vdW-DF2": 2.908, "optB86b-vdW": 2.919, "LDA": 2.758}, "potential's_step_mV": {"r²SCAN+rVV10": -15.1, "rev-vdW-DF2": 43.5, "optB86b-vdW": 41.7, "LDA": 24.3, "HSE06-D3(BJ)": -1.4}, "upward_force_left_on_the_upper_layer_eV_per_A_per_cell": {"HSE06-D3(BJ)": -0.1}, "electrons_moved_up_1e12_per_cm2": {"r²SCAN+rVV10": [-1.29]}, "shear_mode_of_rigid_layers_per_cm": {"r²SCAN+rVV10": 18.4, "rev-vdW-DF2": 19.3, "optB86b-vdW": 19.1, "LDA": 20.6}, "breathing_mode_of_rigid_layers_per_cm": {"r²SCAN+rVV10": 33.7, "rev-vdW-DF2": 35.2, "optB86b-vdW": 34.8, "LDA": 38.0}, "gap_eV": {"r²SCAN+rVV10": 0.808, "rev-vdW-DF2": 0.428, "optB86b-vdW": 0.43, "LDA": 0.277, "HSE06": 1.22}, "valence_and_conduction_edges_against_the_vacuum_above_eV": {"r²SCAN+rVV10": [-6.169, -5.361], "rev-vdW-DF2": [-5.977, -5.549], "optB86b-vdW": [-5.928, -5.498], "LDA": [-5.905, -5.628], "HSE06": [-6.381, -5.161]}, "their_places": {"r²SCAN+rVV10": ["Γ, with 0% and 100% on the layers from the bottom", "M, with 43% and 57% on the layers from the bottom"], "rev-vdW-DF2 with spin–orbit coupling": ["Γ, with 0% and 100% on the layers from the bottom", "M, with 48% and 52% on the layers from the bottom"], "HSE06": ["Γ, with 0% and 100% on the layers from the bottom", "M, with 35% and 65% on the layers from the bottom"]}}, "second hollow": {"sites": "AbC BcA", "energy_over_the_first_hollow_meV_per_cell": {"r²SCAN+rVV10": 14.25, "optB86b-vdW": 19.75, "LDA": 28.86, "HSE06-D3(BJ)": 23.58}, "spacing_A": {"r²SCAN+rVV10": 3.114, "rev-vdW-DF2": 3.029, "optB86b-vdW": 3.035, "LDA": 2.913}, "potential's_step_mV": {"r²SCAN+rVV10": 0.4, "rev-vdW-DF2": 58.4, "optB86b-vdW": 59.4, "LDA": 49.6, "HSE06-D3(BJ)": 4.2}, "upward_force_left_on_the_upper_layer_eV_per_A_per_cell": {"HSE06-D3(BJ)": -0.095}, "electrons_moved_up_1e12_per_cm2": {"r²SCAN+rVV10": [-1.46]}, "shear_mode_of_rigid_layers_per_cm": {"r²SCAN+rVV10": 14.0, "rev-vdW-DF2": 13.6, "optB86b-vdW": 13.7, "LDA": 12.5}, "breathing_mode_of_rigid_layers_per_cm": {"r²SCAN+rVV10": 32.5, "rev-vdW-DF2": 33.5, "optB86b-vdW": 33.4, "LDA": 34.1}, "gap_eV": {"r²SCAN+rVV10": 0.788, "rev-vdW-DF2": 0.402, "optB86b-vdW": 0.409, "LDA": 0.262, "HSE06": 1.203}, "valence_and_conduction_edges_against_the_vacuum_above_eV": {"r²SCAN+rVV10": [-6.159, -5.372], "rev-vdW-DF2": [-5.965, -5.563], "optB86b-vdW": [-5.916, -5.507], "LDA": [-5.886, -5.624], "HSE06": [-6.373, -5.17]}, "their_places": {"r²SCAN+rVV10": ["Γ, with 0% and 100% on the layers from the bottom", "M, with 47% and 53% on the layers from the bottom"], "rev-vdW-DF2 with spin–orbit coupling": ["Γ, with 0% and 100% on the layers from the bottom", "M, with 55% and 45% on the layers from the bottom"], "HSE06": ["Γ, with 0% and 100% on the layers from the bottom", "M, with 39% and 61% on the layers from the bottom"]}}, "bridge": {"sites": "midway between the hollows", "energy_over_the_first_hollow_meV_per_cell": {"r²SCAN+rVV10": 21.21, "LDA": 28.77, "HSE06-D3(BJ)": 32.97}, "spacing_A": {"r²SCAN+rVV10": 3.158, "LDA": 2.935}, "potential's_step_mV": {"r²SCAN+rVV10": -38.9, "LDA": -22.7, "HSE06-D3(BJ)": -24.5}, "upward_force_left_on_the_upper_layer_eV_per_A_per_cell": {"HSE06-D3(BJ)": -0.092}}, "eclipsed": {"sites": "AbC CaB", "energy_over_the_first_hollow_meV_per_cell": {"r²SCAN+rVV10": 76.19, "optB86b-vdW": 80.91, "LDA": 76.13, "HSE06-D3(BJ)": 119.28}, "spacing_A": {"r²SCAN+rVV10": 3.657, "rev-vdW-DF2": 3.543, "optB86b-vdW": 3.545, "LDA": 3.447}, "potential's_step_mV": {"r²SCAN+rVV10": -142.7, "rev-vdW-DF2": -141.4, "optB86b-vdW": -134.8, "LDA": -217.2, "HSE06-D3(BJ)": -110.3}, "upward_force_left_on_the_upper_layer_eV_per_A_per_cell": {"HSE06-D3(BJ)": -0.08}}}, "sliding_between_the_hollows": {"change_in_the_step_from_the_first_to_the_second_mV": {"r²SCAN+rVV10": 15.4, "rev-vdW-DF2": 14.9, "optB86b-vdW": 17.7, "LDA": 25.3, "HSE06-D3(BJ)": 5.6}, "half_the_change_in_polarisation_pC_per_m": {"r²SCAN+rVV10": 0.068, "rev-vdW-DF2": 0.066, "optB86b-vdW": 0.078, "LDA": 0.112, "HSE06-D3(BJ)": 0.025}, "methods_agree_on_that_change's_sign": "yes", "methods_agree_on_the_lower_hollow": "yes", "barrier_from_the_lower_hollow_meV_per_cell": {"r²SCAN+rVV10": 22.0, "LDA": 32.33}, "barrier_from_the_lower_hollow_meV_per_A2": {"r²SCAN+rVV10": 1.864, "LDA": 2.822}, "barrier_from_the_higher_hollow_meV_per_cell": {"r²SCAN+rVV10": 7.75, "LDA": 3.48}, "largest_shear_stress_out_of_the_lower_hollow_MPa": {"r²SCAN+rVV10": 387.0, "optB86b-vdW": 433.0, "LDA": 522.0}}, "r²SCAN+rVV10_along_the_long_diagonal": {"shift_from_the_eclipsed_stacking_A": [0.0, 1.066, 2.132, 2.665, 3.198, 3.731, 4.264, 5.33], "energy_meV_per_cell": [76.19, 48.92, 0.0, 10.56, 21.21, 19.67, 14.25, 51.16], "spacing_A": [3.657, 3.382, 3.011, 3.08, 3.158, 3.15, 3.114, 3.41], "potential's_step_mV": [-142.7, -106.6, -15.1, -32.9, -38.9, -18.1, 0.4, -97.9]}, "r²SCAN+rVV10_structure_in_the_first_hollow": {"cell_A": [[3.1978, -1.8462, 0.0], [3.1978, 1.8462, 0.0], [0.0, 0.0, 24.0]], "fractional_positions": {"S": "0.0000 0.0000 0.3132; 0.6667 0.6667 0.4344; 0.0000 0.0000 0.5599", "Sn": "0.3333 0.3333 0.3738", "Zr": "0.3333 0.3333 0.6186", "Se": "0.6667 0.6667 0.6868"}}, "run_times": ["r²SCAN+rVV10 relaxation in VASP, 15 runs (3 to 6 atoms): 44 to 548 s each on 8 vCPUs (AMD EPYC, Intel Xeon).", "r²SCAN+rVV10 relaxation in VASP, 6 runs (6 atoms): 351 to 731 s each on 16 vCPUs (AMD EPYC).", "r²SCAN+rVV10 single point and bands in VASP, 2 runs (6 atoms): 209 to 383 s each on 16 vCPUs (AMD EPYC).", "r²SCAN+rVV10 single points in VASP, 2 runs (6 atoms): 561 to 617 s each on 8 vCPUs (AMD EPYC).", "rev-vdW-DF2 relaxation in VASP, 18 runs (3 to 6 atoms): 21 to 344 s each on 8 vCPUs (AMD EPYC, Intel Xeon).", "rev-vdW-DF2 single point and bands in VASP, 2 runs (6 atoms): 97 to 125 s each on 8 vCPUs (AMD EPYC).", "rev-vdW-DF2 single point and bands with spin–orbit coupling in VASP, 2 runs (6 atoms): 312 to 573 s each on 16 vCPUs (AMD EPYC, Intel Xeon).", "rev-vdW-DF2 single points in VASP, 2 runs (6 atoms): 270 to 274 s each on 8 vCPUs (AMD EPYC).", "optB86b-vdW relaxation in VASP, 18 runs (3 to 6 atoms): 22 to 484 s each on 8 vCPUs (AMD EPYC, Intel Xeon).", "optB86b-vdW single point and bands in VASP, 2 runs (6 atoms): 97 to 155 s each on 8 vCPUs (AMD EPYC).", "optB86b-vdW single points in VASP, 2 runs (6 atoms): 227 to 252 s each on 8 vCPUs (AMD EPYC).", "LDA relaxation in VASP, 18 runs (3 to 6 atoms): 16 to 422 s each on 8 vCPUs (AMD EPYC, Intel Xeon).", "LDA single point and bands in VASP, 2 runs (6 atoms): 97 to 116 s each on 8 vCPUs (AMD EPYC).", "LDA single points in VASP, 2 runs (6 atoms): 172 to 177 s each on 8 vCPUs (AMD EPYC).", "HSE06-D3(BJ) single point in VASP, 4 runs (6 atoms): 1,028 to 1,819 s each on 32 vCPUs (AMD EPYC, Intel Xeon).", "r²SCAN+rVV10 single points with spin in VASP, 2 runs (6 atoms): 256 to 304 s each on 8 vCPUs (AMD EPYC, Intel Xeon).", "r²SCAN+rVV10 single points of the layers, together and alone, in VASP, 2 runs (6 atoms): 177 to 225 s each on 8 vCPUs (AMD EPYC)."]}